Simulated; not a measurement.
{"formula": "MgHfPd6", "space_group": "P4/mmm", "property": "optical response and colour of a metal", "method": {"name": "r²SCAN", "program": "dft", "known_error": "In our tests on 21 metals, its reflectance near 633 nm missed the measured one by 4 percentage points in the median, but by 19 to 28 in copper, TiN and AuAl₂, and in an earlier test by 38 in VN."}, "notes": ["The spectrum is that of independent particles, without local fields or spin–orbit coupling. The free electrons' damping isn't calculated, but taken as 0.1 eV. The transitions between bands are smeared by 0.1 eV, and their lifetimes, which would smooth peaks and dips, are left out.", "A reflectance is a flat surface's at normal incidence, and the colour is that of its mirror reflection in daylight. They and ε are means over polarisations. The film is free-standing and has that mean ε, and the sunlight is AM1.5G. The sphere is far smaller than the wavelength, and a value for a range is a mean over photon energy.", "The lowest plasmon is taken as the first energy at which ε₁ rises through zero with an ε₂ under 2, or under 5 if that zero is sharp."], "values": {"unscreened_plasma_energy_of_free_electrons_eV": 4.92, "least_unscreened_plasma_energy_over_polarisations_eV": 4.4, "polarisation_of_plasmon_and_onset": "across c", "lowest_plasmon_eV": null, "interband_onset_eV": null, "reflectance_percent": {"450 nm": 69, "550 nm": 59, "633 nm": 52, "650 nm": 50}, "permittivity_at_633_nm": {"ε1": 19, "ε2": 24}, "interband_ε2": {"0.5 eV": 28, "0.75 eV": 14, "1 eV": 13, "1.25 eV": 11, "1.5 eV": 13, "2 eV": 26, "3 eV": 13, "5 eV": 7.7}, "colour_CIELAB": {"L*": 81, "a*": -2, "b*": -7, "C*": 8}, "sunlight_absorbed_by_an_opaque_piece_percent": 44, "daylight_through_a_10_nm_film_percent": 12, "width_of_hyperbolic_range_eV": 0.0, "absorption_of_a_small_sphere_in_water_um2_per_um3": {"400 to 700 nm": 9.9, "700 to 1350 nm": 6.4}, "mean_interband_ε2_from_800_to_2500_nm": 14}, "structure": {"cell": {"a": 3.971, "c": 7.875}, "sites": [["Mg", "1a", 0, 0, 0], ["Hf", "1b", 0, 0, 0.5], ["Pd", "1c", 0.5, 0.5, 0], ["Pd", "1d", 0.5, 0.5, 0.5], ["Pd", "4i", 0, 0.5, 0.251]], "relaxed_in": "r²SCAN", "starting_structure": "a calculated one from the Alexandria database"}, "ground_state": {"method": "r²SCAN", "program": "dft", "energy_above_hull_meV_per_atom": 0, "magnetic_order": "none"}, "notes_on_the_results": {"notes": ["The free electrons' plasma energy is 4.92 eV (5.2 across c and 4.4 along c). The plasmon is given for light polarised across c, where the crystal conducts best. That polarisation's ε₁ first rises through zero at 1.17 eV, but with an ε₂ of 10 that is too damped to count as a plasmon. That polarisation has no plasmon up to 24 eV.", "Up to 8 eV, the mean ε₂ of the transitions between bands has a local peak of 36 at 2.4 eV. For light polarised across c, the ε₂ of the transitions between bands is already over 1 at 0.3 eV, the lowest energy that is looked at, so no onset is given.", "Between 0.5 and 5 eV, a small sphere of it in water absorbs with its most prominent peak at 1.14 eV, where its cross-section for each volume is 9.8 μm² per μm³ and ε is −1.6 + 11i for the polarisation that absorbs most. By 5 eV that cross-section has risen further, to 70. The sphere's plasmon needs ε₁ near −3.5 and a small ε₂.", "From 1.10 eV to 1.16 eV, ε₁ is negative for one polarisation and positive for another. But to count as hyperbolic it has to be larger in size than ε₂ in both, and no such range is 0.05 eV wide. Within that stretch it comes nearest at 1.14 eV, where ε is −1.6 + 11i across c and 2.0 + 16i along c."]}, "run_times": {"this_property": ["r²SCAN single point with independent-particle optics (8 atoms, 486 k-points, 146 bands, k·p interpolation between the k-points): 3.0 min on 4 vCPUs (AMD EPYC)."]}}